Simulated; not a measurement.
{"formula": "Cu2CdSnS4", "space_group": "I-42m", "property": "Mössbauer parameters", "of": {"nucleus": "119Sn"}, "method": {"name": "r²SCAN", "program": "dft", "known_error": "In our tests its isomer shifts missed 27 measured ones by 0.12 mm/s on average, and its splittings were typically a quarter off, and too large for tin(II)."}, "notes": ["The parameters are for atoms at rest. The splitting has the sign of eQVzz, for the excited nucleus's tabulated quadrupole moment Q of −132 mb (Stone, IAEA, INDC(NDS)-0833, 2021).", "The isomer shift is against CaSnO₃ or SnO₂, from the density at the nucleus by a straight line that is fitted to measured shifts. How well it ranks similar crystals hasn't been tested.", "Spin–orbit coupling is left out, which can move the gradients at and beside Sn. In our tests it moved some heavy elements' by next to nothing, and Bi's in Bi₂Se₃ by over half.", "The remaining notes are on the crystal's structure and ground state.", "The ground state's two gaps alone don't show whether spin–orbit coupling has inverted the bands.", "r²SCAN puts Cu's and Ag's filled d levels too high, so such a compound's gap is typically 0.6 to 1.1 eV too narrow, and can close."], "structure": {"cell": {"a": 5.583, "c": 10.879}, "sites": [["Cu", "4d", 0, 0.5, 0.25], ["Cd", "2a", 0, 0, 0], ["Sn", "2b", 0, 0, 0.5], ["S", "8i", 0.2415, 0.2415, 0.3603]], "relaxed_in": "r²SCAN", "starting_structure": "a calculated one from the Materials Project"}, "values": {"sites": {"Sn": {"isomer_shift_mm_per_s": 1.62, "quadrupole_splitting_mm_per_s": 0.12, "Vzz_1e21_V_per_m2": -1.49, "asymmetry": 0, "Vzz_axis": "along c"}}}, "ground_state": {"method": "r²SCAN", "program": "dft", "energy_above_hull_meV_per_atom": 6, "magnetic_order": "none"}, "notes_on_the_results": {"notes": ["By Löwdin's projections, Sn's valence shell holds 1.24 s and 1.97 p electrons, of which the p orbital along the axis of Vzz holds 0.64 electrons, and the two across it 0.66 each on average. These counts move charge from anions to cations, so they compare only between sites with like neighbours, and to about 0.03 electron. So small an imbalance says little about the gradient. In a few test crystals an s electron was worth about +3.6 mm/s of shift, and a p electron −0.4."]}, "run_times": {"this_property": ["r²SCAN single point with electric field gradients (8 atoms, 245 k-points): 12 s on 4 vCPUs (AMD EPYC).", "r²SCAN single point (8 atoms, 245 k-points): 12 s on 4 vCPUs (AMD EPYC).", "Together these used 96 vCPU-seconds."]}}